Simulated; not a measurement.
{"formula": "Y2Ni2Zn", "space_group": "Immm", "property": "orbital make-up of the electronic states", "method": {"name": "r²SCAN, with Löwdin's projections of the states", "program": "our DFT code", "known_error": "In our tests on 61 crystals, our DFT code and VASP agreed within 0.05 eV on a centre and 1 point on a share nine times in ten, but another choice of orbitals often changes a share by 10 to 60% of itself, and typically moves a centre by 0.1 eV, or by 0.3 for an early metal's d and 0.7 for a metal's p."}, "notes": ["Our DFT code projects the states on free atoms' orbitals, made orthogonal by Löwdin's method, and our own script averages over energy, so counts and shares are approximate.", "A shell's centre is the mean energy of the middle 80% of its filled states, over all its element's atoms, and its marks are the means around their 10% and 90% points. Its count includes its share of the bonds, so a formally empty shell has one too.", "In our tests against measurement (in arXiv:1505.05245 and arXiv:2007.11150), r²SCAN put the d states of Zn and Cd 1.6 to 3.2 eV too high.", "Energies are from the Fermi level, and states are counted down to −12 eV, or −17 for Y 4d and Zn 3d. A shell may have gaps between its marks, so its centre is a mean and needn't be a level. Weight in a distant band can pull a mark far out, and the centre too.", "Densities of states are of both spins, and are converged to about 5%, except beside narrow peaks and in dips. Those at the Fermi level are averaged over about 0.1 eV, so beside a steep edge they take in its tail.", "The rest of the states lies in shells that aren't named, such as most elements' outer s, or in no orbital, as between the atoms. Most metals' empty p shells aren't projected on, so their neighbours' counts and shares take in part of that weight.", "The d shell of Y is wide enough to take in part of the neighbours' states, so its weight in the filled states and at the Fermi level can be too high."], "caution": "The crystal's structure or ground state is in some doubt; see the notes after the results.", "values": {"filled_shells": {"Y 4d": {"electrons_per_atom": 2.3, "centre_eV": -2.17, "lower_mark_eV": -4.6, "upper_mark_eV": -0.4}, "Ni 3d": {"electrons_per_atom": 8.9, "centre_eV": -1.99, "lower_mark_eV": -2.8, "upper_mark_eV": -1.1}, "Zn 3d": {"electrons_per_atom": 9.9, "centre_eV": -7.28, "lower_mark_eV": -7.4, "upper_mark_eV": -7.2}}, "states_at_the_fermi_level_per_eV_per_atom": 0.59, "mean_states_per_eV_per_atom_in_ranges_from_the_fermi_level": {"−1.5 to 0 eV": 0.8, "−0.3 to 0 eV": 0.55, "0 to 0.3 eV": 0.72, "0 to 1.5 eV": 0.81}, "shares_at_the_fermi_level_percent": {"Y 4d": 48, "Ni 3d": 25, "the rest": 27}, "states_at_the_fermi_level_per_eV_per_atom_of_its_element": {"Y 4d": 0.7, "Ni 3d": 0.37, "Zn 3d": 0.01}}, "structure": {"cell": {"a": 4.216, "b": 5.349, "c": 8.104}, "sites": [["Y", "4i", 0, 0, 0.297], ["Ni", "4g", 0, 0.27, 0], ["Zn", "2b", 0, 0.5, 0.5]], "relaxed_in": "r²SCAN", "starting_structure": "a calculated one from the Alexandria database"}, "ground_state": {"method": "r²SCAN", "program": "our DFT code", "energy_above_hull_meV_per_atom": 0, "magnetic_order": "none"}, "notes_on_the_results": {"notes": ["Within 1.5 eV of the Fermi level the density of states, per eV and atom and averaged over about 0.1 eV, is highest (1.42) at −1.35 eV. Within 1.5 eV of the Fermi level it is lowest (0.55) at −0.20 eV.", "The remaining notes are on the crystal's structure and ground state.", "Learned potentials relaxed some other structures of this formula and put them higher, and DFT didn't calculate them, so one may still be lower."]}, "run_times": {"this_property": ["Our DFT code, r²SCAN single point with density of states (5 atoms, 11×11×11 k-mesh, 20×20×20 k-mesh for the density of states): 29 s on 16 vCPUs (AMD EPYC)."]}}